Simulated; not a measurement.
{"formula": "Rb2NaCrH6", "space_group": "Fm-3m", "property": "band gap", "method": {"name": "HSE06, without phonons or spin–orbit coupling", "program": "dft", "known_error": "In our tests on 44 magnetic insulators of 3d metals, HSE06 missed the measured gap, mostly an edge of absorption, by 0.7 eV on average, and was usually too wide."}, "notes": ["Whether the gap is direct is judged in the zone of the magnetic cell, which is twice as large as the crystal's primitive cell and folds its bands.", "HSE06 can open a false gap in a magnetic chalcogenide, pnictide or intermetallic compound of V, Cr, Fe, Co or Ni that is really a metal, or make a real gap far too wide: in one of our tests three times the measured one.", "Excitations within a partly filled d shell can absorb light far below this gap.", "The remaining notes are on the crystal's structure and ground state.", "r²SCAN can choose the wrong magnetic order, or give one to a crystal that really has none."], "structure": {"cell": {"a": 8.357}, "sites": [["Rb", "8c", 0.25, 0.25, 0.25], ["Na", "4a", 0, 0, 0], ["Cr", "4b", 0.5, 0.5, 0.5], ["H", "24e", 0.2886, 0, 0]], "relaxed_in": "r²SCAN", "starting_structure": "a calculated one from the Alexandria database"}, "values": {"band_gap_eV": 4.54, "gap_type": "indirect", "least_direct_gap_eV": 4.58}, "ground_state": {"method": "r²SCAN", "program": "dft", "energy_above_hull_meV_per_atom": 0, "band_gap_eV": 3.0, "magnetic_order": "antiferromagnetic"}, "run_times": {"this_property": ["HSE06 single point with band energies (20 atoms, 32 k-points, bands at 1 k-point, spin-polarised): 39 s on 16 vCPUs (Intel Xeon)."]}}